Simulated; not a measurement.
{"property": "formation energy and charge levels of a defect in a 2D semiconductor or insulator", "host": "monolayer MoS₂ (2H) under 2% biaxial compression", "formula": "MoS2", "defect": "an interstitial of H inside the layer", "symbol": "H_i", "series": ["Interstitials in monolayer MoS₂ under 2% biaxial compression, with what is put in changing", "H_i in monolayer MoS₂, with the biaxial strain changing"], "method": "Plane-wave PAW DFT in our DFT code, on a free-standing monolayer that repeats only in its plane, with no symmetry and no vibrations. r²SCAN+rVV10 made 60 rough relaxations in a cell of 48 sites at one k-point, from different sites, remade bonds, random moves and net spins, and from the lowest neutral shapes among 120 relaxations in a learned potential. The search had no starts from the learned potential PET-MAD. In 3,051 other cases its starts gave a neutral form over 0.1 eV (4% of a typical gap) below the other first starts' in 1.0%, and such a form of another defect in 2.4%. That test covered only neutral states. r²SCAN+rVV10 relaxed the lowest few at each charge in the main cell of 108 sites at Γ, and HSE06, which has no dispersion here, relaxed the lowest few of those, and each charge's shape at the next. r²SCAN+rVV10 also tried HSE06's lowest. rev-vdW-DF2 relaxed only r²SCAN+rVV10's lowest, or failing that HSE06's. Each of these three functionals has its own lattice, which is strained and held. Forces were brought under 0.025 eV/Å. The charges from −2 to +2 were tried. The screened hybrid is a single point on HSE06's structure. It is r²SCAN with a share of exact exchange that follows the sheet's calculated screening, from 6% at short range to 100% at long range. Spin–orbit coupling is only in the values that name it, which are single points with any moment along the normal. Each listed charge's lowest state in the main cell was tested by our DFT code's search for lower electronic states. A charged cell is corrected to a lone defect by our own form of the dielectric-slab correction (after Komsa and others, Phys. Rev. X 4, 031044), with r²SCAN+rVV10's static polarisabilities and the far atoms' potentials.", "lab_check_and_known_error": "This kind missed its lab check for levels, sites and ionisation energies, and passed it for the type of doping. The levels were measured by tunnelling in Mo and W dichalcogenides on substrates, while these sheets are free, and are themselves uncertain by 0.1 to 0.35 eV. With spin–orbit shifts added, HSE06's one-electron levels missed 21 measured depths by 0.30 eV on average (14% of the gap, against a mark of 10%), mostly by being shallower, and ordered 87% of clearly different pairs rightly. Its charge transition levels missed 12 by 0.29 eV (15%), the screened hybrid's by 0.27 (14%), and both ordered only 55% rightly. HSE06 had the measured type of doping in 24 of 26 cases, and the site, shape or spin in 10 of 14, some of them measured on thicker crystals, and two hosts' ionisation energies missed by 3% on average. Before doubtful measurements were set aside those were 25 of 29, 10 of 15 and, for three hosts, 6%. No formation energy was checked against a measurement. In r²SCAN+rVV10, and mostly in Mo and W dichalcogenides, a cell about twice as large moved formation energies and levels by 0.02 eV on average (under 1% of the mean energy or gap), though a shallow carrier's can move by 0.2. In that functional VASP repeated 49 formation energies to 0.02 eV on average (0.7% of their mean size), and 99 levels to under 0.01 eV (0.3% of the gap). In 59 cases from across this kind, a search with three times the starts found an HSE06 state that was over 0.1 eV lower (4% of a typical gap) at 10 of 195 charges, by up to 0.85 eV, though at none in a Mo or W dichalcogenide.", "definitions": "A defect counts as named while its guests stay near their sites and no other atom leaves its own by most of a bond. Other defects of the same atoms, such as swaps, weren't searched in full. Charge transition levels are thermodynamic, between the lowest shapes and spins found at each charge, and include the weakly screened energy of charging a sheet in vacuum. Of the band gaps, only the screened hybrid's and G₀W₀'s have that energy too, so a level just beyond another method's edge (a negative depth) can be inside a free sheet's gap. The screened hybrid's depths can be a few tenths of an eV too large, as its gap is mostly wider than G₀W₀'s and lacks spin–orbit coupling. A substrate or a dielectric would narrow the gap, and make donors and acceptors shallower. A carrier spreads over the cell if its mean weight on the outer half of the atoms is over 60% of that on all. A charge that is only such a carrier isn't counted, and a method that doesn't hold a charge has no value for its levels. A defect that is positive at mid-gap acts as a donor, and one that is negative as an acceptor, while a neutral one may still be a deep trap. There two charges are given where a level lies within 0.1 eV, and a neutral defect's spread carrier counts as given up. The screening length is 2π times the in-plane polarisability. One-electron levels are Kohn–Sham eigenvalues above that method's valence band, aligned by the far atoms with no charge correction. They're among the ten bands on either side of the last filled one, less those that spread over the cell. Without spin or spin–orbit coupling each holds two electrons. HSE06's solid reservoirs have r²SCAN+rVV10's cells, which are scaled to its own minimum unless they hold layers, chains or molecules. In a limit that is rich in one of the host's elements, the monolayer sets the other's, and no further compound is considered. A method in which the monolayer is unstable against its elements has no such limits. Heights count from the bent sheet, and nearest atoms are in Å from the defect's middle, with z along the normal. Moments are Hirshfeld's. A small v is a vacancy.", "notes": ["In HSE06 and r²SCAN+rVV10 neutral H_i is metastable, since the same atoms are lower as another defect, which is described at the end. No barrier between them was calculated, and no other neutral value is of that form.", "At the charge +2, r²SCAN+rVV10 didn't hold a further hole at the defect.", "At the charge -2, HSE06 didn't hold a further electron at the defect.", "In HSE06 the charge -1 is stable over less than 0.15 eV, which is within the method's error."], "host_values": {"lattice_constants_Å": {"HSE06": [3.087], "r²SCAN+rVV10": [3.109], "rev-vdW-DF2": [3.107]}, "bonds_in_HSE06_Å": {"Mo–S": [2.37]}, "band_gap_eV": {"HSE06": 2.5, "screened hybrid": 3.01, "r²SCAN+rVV10": 2.03, "rev-vdW-DF2": 1.81, "r²SCAN+rVV10 with spin–orbit coupling": 1.92}, "valence_band_from_the_vacuum_eV": {"HSE06": -6.28, "screened hybrid": -6.58, "r²SCAN+rVV10": -6.1, "rev-vdW-DF2": -6.07, "r²SCAN+rVV10 with spin–orbit coupling": -6.03}, "static_screening_length_in_r²SCAN+rVV10_Å": 41.1, "formation_energy_eV_per_formula_unit": {"HSE06": -2.88, "r²SCAN+rVV10": -2.73, "rev-vdW-DF2": -2.64}}, "formation_energy_when_neutral_eV": {"caution": "Some of these results are doubtful; see the notes after them.", "from H₂ gas": {"HSE06": 2.02, "r²SCAN+rVV10": 1.9, "rev-vdW-DF2": 1.86}, "notes_on_the_results": {"caution": ["At the charge 0 the same atoms were 0.3 eV lower as another defect, in HSE06, which isn't counted."]}}, "energy_released_as_the_free_neutral_atom_joins_the_sheet_eV": {"HSE06": 0.25, "r²SCAN+rVV10": 0.44, "rev-vdW-DF2": 0.57}, "charge_with_the_Fermi_level_at_mid_gap": {"HSE06": "+1", "screened hybrid": "+1", "r²SCAN+rVV10": "+1", "rev-vdW-DF2": "+1"}, "charges_stable_within_the_gap": {"HSE06": [1, 0, -1], "screened hybrid": [1, 0, -1]}, "charge_transition_levels": [{"transition": "(+1/0)", "caution": "Some of these results are doubtful; see the notes after them.", "from_the_vacuum_eV": {"HSE06": -4.72, "screened hybrid": -4.74, "r²SCAN+rVV10": -4.8, "rev-vdW-DF2": -4.87, "r²SCAN+rVV10 with spin–orbit coupling": -4.8}, "above_the_valence_band_eV": {"HSE06": 1.56, "screened hybrid": 1.83, "r²SCAN+rVV10": 1.31, "rev-vdW-DF2": 1.2, "r²SCAN+rVV10 with spin–orbit coupling": 1.23}, "below_the_conduction_band_eV": {"HSE06": 0.94, "screened hybrid": 1.18, "r²SCAN+rVV10": 0.72, "rev-vdW-DF2": 0.61, "r²SCAN+rVV10 with spin–orbit coupling": 0.69}, "notes_on_the_results": {"caution": ["At the charge 0 the same atoms were 0.3 eV lower as another defect, in HSE06, which isn't counted."]}}, {"transition": "(0/-1)", "caution": "Some of these results are doubtful; see the notes after them.", "from_the_vacuum_eV": {"HSE06": -3.83, "screened hybrid": -3.87, "r²SCAN+rVV10": -3.94, "rev-vdW-DF2": -4.06, "r²SCAN+rVV10 with spin–orbit coupling": -3.94}, "above_the_valence_band_eV": {"HSE06": 2.45, "screened hybrid": 2.71, "r²SCAN+rVV10": 2.16, "rev-vdW-DF2": 2.01, "r²SCAN+rVV10 with spin–orbit coupling": 2.09}, "below_the_conduction_band_eV": {"HSE06": 0.05, "screened hybrid": 0.31, "r²SCAN+rVV10": -0.13, "rev-vdW-DF2": -0.2, "r²SCAN+rVV10 with spin–orbit coupling": -0.17}, "notes_on_the_results": {"caution": ["At the charge 0 the same atoms were 0.3 eV lower as another defect, in HSE06, which isn't counted."]}}], "agreement_of_the_methods": "HSE06, r²SCAN+rVV10 and rev-vdW-DF2 agree on the sign of the formation energy from the elements, and span 0.16 eV, or 8% of the largest. HSE06, screened hybrid, r²SCAN+rVV10 and rev-vdW-DF2 agree on its charge at mid-gap. From the vacuum, the 4 functionals' (+1/0) levels span 0.15 eV, or 6% of HSE06's gap. From the vacuum, the 4 functionals' (0/-1) levels span 0.23 eV, or 9% of HSE06's gap.", "states": [{"charge": 1, "method": "HSE06", "net_spin_μB": 0, "structure": "One H lies in the sheet's middle plane, in a hollow, with 3 Mo at 1.81 Å.", "Bader_charges_e": ["H -0.31"], "one_electron_levels_in_the_gap_eV": {"HSE06": ["2.29 (×2): empty, 56% on Mo, 39% on S, 5% on H"], "r²SCAN+rVV10 with spin–orbit coupling": ["1.69 (×4): empty"]}, "charge_correction_eV": 0.79, "nearest_atoms": ["H 0.00 0.00 0.01", "Mo 0.00 1.81 0.00", "Mo 1.57 -0.91 0.00", "Mo -1.57 -0.91 0.00", "S -1.57 0.91 1.58", "S 1.57 0.91 1.58", "S 0.00 -1.82 1.58", "S -1.57 0.91 -1.58", "S 1.57 0.91 -1.58", "S 0.00 -1.81 -1.58", "Mo -3.10 1.79 0.00", "Mo 3.10 1.79 0.00", "Mo 0.00 -3.58 0.00"]}, {"charge": 0, "method": "HSE06", "net_spin_μB": 1, "structure": "One H lies in the sheet's middle plane, in a hollow, with 3 Mo at 1.81 (×2) and 1.96 Å.", "largest_moments_μB": ["Mo 0.59", "Mo 0.09", "Mo 0.09"], "Bader_charges_e": ["H -0.26"], "one_electron_levels_in_the_gap_eV": {"HSE06": ["1.38: up, filled, 57% on Mo, 36% on S, 8% on H", "2.38: up, empty, 55% on Mo, 41% on S"], "r²SCAN+rVV10 with spin–orbit coupling": ["1.47: filled", "1.81: empty"]}, "nearest_atoms": ["H 0.00 0.00 0.00", "Mo 0.03 1.80 0.00", "Mo 1.58 -0.88 0.00", "Mo -1.70 -0.98 0.00", "S -1.56 0.87 1.57", "S -1.56 0.87 -1.57", "S -0.02 -1.79 1.57", "S -0.02 -1.79 -1.57", "S 1.58 0.91 1.59", "S 1.58 0.91 -1.59", "Mo -3.11 1.77 0.00", "Mo -0.02 -3.58 0.00", "Mo 3.11 1.79 0.00"]}, {"charge": -1, "method": "HSE06", "net_spin_μB": 2, "structure": "One H lies in the sheet's middle plane, in a hollow, with 3 Mo at 1.87 and 1.91 (×2) Å.", "largest_moments_μB": ["Mo 0.51", "Mo 0.51", "Mo 0.48"], "Bader_charges_e": ["H -0.19"], "one_electron_levels_in_the_gap_eV": {"HSE06": ["1.63 (×2): up, filled, 57% on Mo, 36% on S, 7% on H"], "r²SCAN+rVV10 with spin–orbit coupling": ["1.58: filled", "1.62: filled"]}, "charge_correction_eV": 0.8, "nearest_atoms": ["H 0.00 0.00 0.00", "Mo 1.62 -0.93 0.00", "Mo -1.66 -0.94 0.00", "Mo -0.01 1.91 0.00", "S -0.02 -1.78 -1.57", "S -0.02 -1.78 1.57", "S 1.54 0.91 1.57", "S 1.54 0.91 -1.57", "S -1.57 0.91 -1.57", "S -1.57 0.91 1.57", "Mo -0.02 -3.57 0.00", "Mo 3.08 1.80 0.00", "Mo -3.11 1.80 0.00"], "next_states_found": [{"higher_by_eV": {"HSE06": 0.11}, "net_spin_μB": 0, "structure": "One H lies in the sheet's middle plane, with 3 Mo at 1.69, 2.00 and 2.04 Å. Its moments are opposed (a broken-symmetry state), so this isn't a true gap between multiplets."}, {"higher_by_eV": {"HSE06": 0.2}, "net_spin_μB": 0, "structure": "One H lies in the sheet's middle plane, with 3 Mo at 1.69 and 2.04 (×2) Å."}]}], "the_same_neutral_atoms_as_another_defect": {"lower_by_eV": {"HSE06": 0.34, "r²SCAN+rVV10": 0.26}, "method": "HSE06", "net_spin_μB": 1, "structure": "One H lies 1.11 Å beyond the sheet's outer plane of atoms, leaning from its nearest atom, with 1 S at 1.39 Å."}, "run_times": ["r²SCAN+rVV10 single point in our DFT code (48 atoms): 12 s on 4 vCPUs (AMD EPYC).", "r²SCAN+rVV10 rough relaxations of the search, up to eight in turn, in our DFT code, 14 runs (49 atoms): 17 to 1,656 s each on 4 vCPUs (AMD EPYC 9755).", "relaxations with a learned potential, and not DFT (49 atoms): 3 s on one shared H100.", "r²SCAN+rVV10 single point in our DFT code, 5 runs (108 to 109 atoms): 63 to 113 s each on 16 vCPUs (AMD EPYC, AMD EPYC 9755, Intel Xeon, Intel Xeon Platinum 8488C).", "r²SCAN+rVV10 relaxation in our DFT code, 8 runs (109 atoms): 95 to 387 s each on 16 vCPUs (AMD EPYC 9755, Intel Xeon 6975P-C).", "HSE06 single point in our DFT code (108 atoms): 137 s on 16 vCPUs (AMD EPYC).", "HSE06 relaxation in our DFT code, 10 runs (109 atoms): 11 to 27 s each on one H100.", "r²SCAN+rVV10 search for a lower electronic state in our DFT code, 5 runs (109 atoms): 288 to 1,039 s each on 16 vCPUs (AMD EPYC 9755, Intel Xeon 6975P-C).", "HSE06 search for a lower electronic state in our DFT code, 4 runs (109 atoms): 34 to 55 s each on one H100.", "screened hybrid single point in our DFT code (108 atoms): 1,983 s on 16 vCPUs (Intel Xeon).", "screened hybrid single point with a search for a lower electronic state in our DFT code, 3 runs (109 atoms): 34 to 90 s each on one H100.", "rev-vdW-DF2 single point in our DFT code (108 atoms): 53 s on 16 vCPUs (Intel Xeon).", "rev-vdW-DF2 relaxation with a search for a lower electronic state in our DFT code, 3 runs (109 atoms): 112 to 441 s each on 16 vCPUs (AMD EPYC 9755).", "r²SCAN+rVV10 spin–orbit single point in our DFT code (108 atoms): 14 s on one H100.", "r²SCAN+rVV10 spin–orbit single point with a search for a lower electronic state in our DFT code, 3 runs (109 atoms): 18 to 66 s each on one H100."]}